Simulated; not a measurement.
{"formula": "TlErF4", "space_group": "Cmcm", "property": "electric field gradients and quadrupole couplings", "method": {"name": "r²SCAN", "program": "our DFT code", "known_error": "In our tests on 74 crystals, 83 quadrupole couplings of various elements lay typically 10% from the measured ones, and within 25% four times in five, though small ones can be far off."}, "notes": ["The gradients are for atoms at rest. Vzz is the tensor's principal value of largest size. A site's number counts its element's sites in the structure's order.", "Spin–orbit coupling is left out, which can move the gradients at and beside Tl. In our tests it moved some heavy elements' by next to nothing, and Bi's in Bi₂Se₃ by over half.", "We haven't compared a gradient at Tl with measurement, so the known error doesn't cover it.", "The remaining notes are on the crystal's structure and ground state.", "Er is calculated as trivalent, with its 4f electrons held in the core, so their moment and levels are left out. Its PAW file is pslibrary's, regenerated with an added f projector that was set by agreement with VASP.", "The gap in r²SCAN is usually too narrow, but the 4f levels that are left out, above all Pr's and Tb's, can really lie inside a wide gap, and make the real one narrower still.", "With spin–orbit coupling a gap in r²SCAN is usually too narrow, so it needn't be nearer the real one than the gap without.", "The ground state's values with spin–orbit coupling are our DFT code's without it, plus the changes that VASP finds in r²SCAN, since our DFT code can't add it with our PAW files that hold 4f electrons in the core."], "caution": "The crystal's structure or ground state is in some doubt; see the notes after the results.", "values": {"sites": {"Tl": {"Vzz_1e21_V_per_m2": 7.35, "asymmetry": 0.01}, "Er": {"Vzz_1e21_V_per_m2": null}, "F1": {"Vzz_1e21_V_per_m2": 2.92, "asymmetry": 0.35, "Vzz_axis": "along a (towards a neighbouring Er)"}, "F2": {"Vzz_1e21_V_per_m2": 2.39, "asymmetry": 0.3, "Vzz_axis": "along c"}, "F3": {"Vzz_1e21_V_per_m2": -0.25, "asymmetry": 0.16, "Vzz_axis": "at 62° to its shortest bond (to Er)"}}}, "structure": {"cell": {"a": 4.304, "b": 13.144, "c": 8.328}, "sites": [["Tl", "4c", 0, 0.2706, 0.25], ["Er", "4a", 0, 0, 0], ["F", "4b", 0, 0.5, 0], ["F", "4c", 0, 0.0434, 0.25], ["F", "8f", 0, 0.1562, 0.5615]], "relaxed_in": "r²SCAN", "starting_structure": "a calculated one, made by putting other elements into a structure from the Materials Project or the Crystallography Open Database and relaxing it with the learned potential PET-OMat"}, "ground_state": {"method": "r²SCAN", "program": "our DFT code", "energy_above_hull_meV_per_atom": 84, "magnetic_order_without_4f_moments": "none"}, "notes_on_the_results": {"notes": ["In 10²¹ V/m², Vzz comes out as −13.0 (asymmetry 0.19) at Er. That isn't given as a value, since the 4f electrons are frozen as a round shell, which leaves out their own gradient.", "By Löwdin's projections, F1's p orbital along the axis of Vzz holds 1.83 electrons, and the two across it 1.89 each on average; F2's p orbital along the axis of Vzz holds 1.84 electrons, and the two across it 1.89 each on average; F3's p orbital along the axis of Vzz holds 1.88 electrons, and the two across it 1.87 each on average. These counts move charge from anions to cations, so they compare only between sites with like neighbours, and to about 0.03 electron. In our tests an imbalance of under 0.2 electron followed the gradient poorly.", "The remaining notes are on the crystal's structure and ground state.", "Another structure of this formula, one from Alexandria in space group Cmcm too but with its atoms arranged differently, lies 15 meV per atom below the crystal.", "The ground state's band edges weren't searched for again with spin–orbit coupling, so its gap with that may be too wide."]}, "run_times": {"this_property": ["Our DFT code, r²SCAN single point with electric field gradients (12 atoms, 162 k-points): 16 s on 4 vCPUs (Intel Xeon).", "Our DFT code, r²SCAN single point (12 atoms, 162 k-points): 31 s on 4 vCPUs (Intel Xeon).", "Together these used 3.1 vCPU-minutes."]}}